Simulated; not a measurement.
{"formula": "CaPdGe2", "space_group": "Immm", "property": "electric field gradients and quadrupole couplings", "method": {"name": "r²SCAN", "program": "our DFT code", "known_error": "In our tests on 74 crystals, 83 quadrupole couplings of various elements lay typically 10% from the measured ones, and within 25% four times in five, though small ones can be far off."}, "notes": ["The gradients are for atoms at rest. Vzz is the tensor's principal value of largest size. A coupling is the size of eQVzz/h, for the isotope's tabulated quadrupole moment Q (Stone, IAEA, INDC(NDS)-0833, 2021). A site's number counts its element's sites in the structure's order.", "The gradient at Pd is what is left of large parts that cancel. In our repeats of gradients over 0.3 × 10²¹ V/m² that passed our other checks, our DFT code's and VASP's sizes differed by over a quarter at 3 of 36 sites of Pd and 12 of 55 of Pt."], "caution": "Some of these results are doubtful; see the notes after them.", "structure": {"cell": {"a": 4.427, "b": 8.913, "c": 16.048}, "sites": [["Ca", "4g", 0, 0.2401, 0], ["Ca", "4i", 0, 0, 0.2027], ["Pd", "8l", 0, 0.2502, 0.3503], ["Ge", "4i", 0, 0, 0.421], ["Ge", "4j", 0.5, 0, 0.0749], ["Ge", "8l", 0, 0.3526, 0.1937]], "relaxed_in": "r²SCAN", "starting_structure": "a guess, made by putting other elements into another crystal's structure, and relaxing or resizing it with learned potentials"}, "values": {"sites": {"Ca1": {"Vzz_1e21_V_per_m2": 1.42, "asymmetry": 0.74, "Vzz_axis": "along b", "isotope": "43Ca", "quadrupole_coupling_size_MHz": 1.4, "highest_NQR_line_MHz": 0.283}, "Ca2": {"Vzz_1e21_V_per_m2": 0.71, "asymmetry": 0.59, "Vzz_axis": "along c", "isotope": "43Ca", "quadrupole_coupling_size_MHz": 0.698, "highest_NQR_line_MHz": 0.144}, "Pd": {"Vzz_1e21_V_per_m2": -6.49, "asymmetry": 0.66, "isotope": "105Pd", "quadrupole_coupling_size_MHz": 104, "highest_NQR_line_MHz": 29.0}, "Ge1": {"Vzz_1e21_V_per_m2": -10.0, "asymmetry": 0.25, "isotope": "73Ge", "quadrupole_coupling_size_MHz": 47.5, "highest_NQR_line_MHz": 7.88}, "Ge2": {"Vzz_1e21_V_per_m2": -4.77, "asymmetry": 0.93, "isotope": "73Ge", "quadrupole_coupling_size_MHz": 22.6, "highest_NQR_line_MHz": 3.49}, "Ge3": {"Vzz_1e21_V_per_m2": 8.78, "asymmetry": 0.02, "isotope": "73Ge", "quadrupole_coupling_size_MHz": 41.6, "highest_NQR_line_MHz": 6.93}}}, "ground_state": {"method": "r²SCAN", "program": "our DFT code", "energy_above_hull_meV_per_atom": 29, "magnetic_order": "none"}, "notes_on_the_results": {"notes": ["At Pd, Ge1, Ge2 and Ge3, a coarser mesh of k-points may change the gradient by up to a quarter, or by 0.04 × 10²¹ V/m² where it is small.", "Where the asymmetry is near 1, Vzz's sign and axis say little."]}, "run_times": {"this_property": ["Our DFT code, r²SCAN single point with electric field gradients, 2 runs (16 atoms): 20 s (288 k-points) and 30 s (648 k-points) on 16 vCPUs (Intel Xeon)."]}}